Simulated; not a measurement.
{"formula": "Na2Ag2MnCl6", "space_group": "C2/m", "property": "magnetic ground state among collinear orders", "method": {"name": "r²SCAN+U+rVV10 (U = 1.7 eV on Mn)", "program": "dft", "known_error": "On oxides and halides with a U in our tests, it told rightly whether a magnet has a net moment or is an antiferromagnet in 158 of 184, missed measured ordered moments by 0.3 μB on average, and gave an order to 10 of 11 that really have none. Its competing phases and elements may have used any of our builds. Put on one zero, their energies agreed within 0.13 meV per atom in nine of ten, but about one magnetic run in fifty ended in another state."}, "notes": ["The moments are spins alone, and a site's is that within a sphere whose radius is about 0.4 of its atom's shortest bond.", "In our tests on five chlorides and bromides, the gap in r²SCAN with a U was up to 1.5 eV too narrow."], "caution": "Some of these results are doubtful; see the notes after them.", "values": {"magnetic_order": "antiferromagnetic", "kind_of_order_is_decided_in_this_method": true, "net_moment_μB_per_formula_unit": 0.0, "site_moments_μB": {"Mn": [4.48, -4.48]}, "list_of_orders": [{"order": "the ground state's order (spins opposed in all of the Mn–Mn pairs at 6.59 Å and all at 6.70 Å)", "energy_meV_per_magnetic_atom": -1.1}, {"order": "spins opposed in none of the Mn–Mn pairs at 6.59 Å and half at 6.70 Å", "energy_meV_per_magnetic_atom": -0.9}, {"order": "spins opposed in all of the Mn–Mn pairs at 6.59 Å and none at 6.70 Å", "energy_meV_per_magnetic_atom": -0.8}, {"order": "spins opposed in none of the Mn–Mn pairs at 6.59 Å and all at 6.70 Å", "energy_meV_per_magnetic_atom": -0.5}, {"order": "parallel spins", "energy_meV_per_magnetic_atom": 0}]}, "structure": {"cell": {"a": 6.789, "b": 11.554, "c": 6.592, "beta": 109.94}, "sites": [["Na", "4g", 0, 0.3354, 0], ["Ag", "4h", 0, 0.1759, 0.5], ["Mn", "2a", 0, 0, 0], ["Cl", "4i", 0.2263, 0, 0.7676], ["Cl", "8j", 0.234, 0.1584, 0.2413]], "relaxed_in": "r²SCAN+U+rVV10 (U = 1.7 eV on Mn)", "starting_structure": "a calculated one from the Alexandria database"}, "ground_state": {"method": "r²SCAN+U+rVV10", "program": "dft", "energy_above_hull_meV_per_atom": 22}, "notes_on_the_results": {"notes": ["By their coarse meshes of k-points, the list's energies can be several meV off.", "The crystal's relaxation moved far from the starting structure.", "Spins are opposed in all of the Mn–Mn pairs at 6.59 Å and in all at 6.70 Å. With its spins parallel, the net moment is 5.00 μB per formula unit, which counts the spin outside the spheres too.", "This is the lowest state found from ten collinear starts. The list's distances and energies, per Mn, are from rougher runs with fewer k-points, on the structure relaxed from parallel spins. With the full k-points, and relaxed only where that promised a gain, this state lies 1.1 meV per Mn below parallel spins. Relaxing this order promised next to no gain, so its structure is the one to which the parallel start relaxed. The list leaves out further states, from −0.3 up."]}}